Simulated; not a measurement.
{"material": "amorphous Hf₅₄Ta₃₈Si₈ oxide", "family": "amorphous high-κ oxides", "design": {"base": "Hf", "second": "Ta", "second_percent": 38, "third": "Si", "third_percent": 8, "fourth": null, "fourth_percent": 0, "nitrogen": 0}, "nominal_atomic_percent": {"Hf": 16.93, "O": 68.65, "Si": 2.51, "Ta": 11.91}, "method": "One cell of this glass, which learned potentials quenched from the melt and DFT then relaxed. One cell's values scatter about the glass's. Springs kept the hot anions from pairing. So fast a quench leaves more disorder than a real glass has, and the composition may really crystallise or unmix. VASP then calculated the cells in r²SCAN+rVV10 at one k-point, without spin. A cell counts as relaxed if no force is over 0.15 eV/Å. A learned potential proposes how the ions follow a strain or a field, and directions in which it slides are pinned. That can leave one cell's modulus a fifth too high. The moduli are Voigt's averages, an upper bound. Neighbours are counted within 1.32 times the cation's usual distance to its three nearest anions, and their means are over the cations. The mean bond length averages each kind of bond's median. The formation energy is from the elements' crystals and molecules, whose runs had their own cutoff and k-meshes, with no correction. The electrons' responses are plain r²SCAN's. The spectrum is of independent electrons on a finer mesh, with the empty bands raised by HSE06's shift. Tauc's line is fitted where α is 30,000 to 200,000 per cm, and no gap is given where it ends well below the cells' lowest transitions. The index is at 633 nm, from ε∞ in a finite field, with that spectrum's dispersion.", "check_against_measurements": {"summary": "Against measurements on dense films and bulk glasses of oxides and oxynitrides, this method's mean error, and its root-mean-square error in a change, were: density 1% low and 5% (45 cases); Young's modulus 18% low and 21% (29 cases); index 1% high and 3% (34 cases); dielectric constant κ 3% low and 37% (76 cases); Tauc gap 13% low and 23% (31 cases, and 1 with no value). Over amorphous materials of all sorts, they were 1% high and 2% for 50 bond lengths, and 1% high and 13% for 53 coordination numbers. No formation energy or thermal conductivity was compared.", "properties": {"density": {"bar": "met", "least_change_taken_as_resolved": "12%"}, "Young's modulus": {"bar": "missed, with an error in a change of 21% (23% among films), against a bar of 11% and 64% for predicting no change", "least_change_taken_as_resolved": "26%"}, "refractive index": {"bar": "missed, with an error in a change of 4.1% among films, against a bar of 3.5% and 19% for predicting no change", "least_change_taken_as_resolved": "7%"}, "dielectric constant κ": {"bar": "missed, with an error in a change of 37% (45% among films), against a bar of 15% and 90% for predicting no change", "least_change_taken_as_resolved": "57%"}, "Tauc gap": {"bar": "missed, with an error in a change of 23%, against a bar of 9% and 39% for predicting no change", "least_change_taken_as_resolved": "26%"}, "mean bond length": {"bar": "missed, with an error in a change of 2.7% among films, against a bar of 2% and 22% for predicting no change", "least_change_taken_as_resolved": "4%"}, "mean coordination number": {"bar": "missed, with an error in a change of 13% (15% among films), against a bar of 10% and 69% for predicting no change", "least_change_taken_as_resolved": "17%"}}}, "atoms_in_the_cell": {"Hf": 17, "O": 70, "Si": 3, "Ta": 12}, "density_g_per_cm3": 8.303, "youngs_modulus_gpa": 146.675, "mean_coordination": 6.031, "mean_bond_length_angstrom": 2.03, "formation_energy_ev_per_atom": -3.401, "bulk_modulus_gpa": 124.273, "shear_modulus_gpa": 56.271, "failures": [], "structure_from_the_learned_potential": {"cubic_cell_side_angstrom": 10.953, "positions_angstrom": {"Hf": [[2.675, 8.649, 1.416], [4.494, 6.934, 9.629], [8.895, 4.605, 2.395], [8.325, 7.642, 3.884], [6.056, 6.838, 1.557], [3.134, 5.214, 1.203], [2.189, 3.584, 8.258], [0.893, 3.135, 2.866], [10.367, 4.775, 7.004], [8.823, 5.879, 9.667], [2.171, 6.874, 6.542], [3.745, 4.184, 4.567], [5.251, 9.386, 7.026], [0.81, 6.634, 3.716], [4.706, 7.135, 4.415], [8.986, 0.997, 4.119], [1.091, 1.471, 5.73]], "O": [[4.063, 7.922, 6.13], [5.55, 8.689, 9.114], [8.624, 3.97, 6.437], [6.916, 8.171, 0.346], [1.092, 10.669, 6.948], [7.943, 7.75, 9.032], [2.583, 6.01, 10.346], [7.604, 1.78, 5.649], [10.176, 7.658, 2.988], [6.319, 7.833, 3.408], [5.431, 5.908, 8.159], [9.994, 4.308, 9.062], [8.852, 1.039, 8.085], [0.604, 3.101, 6.96], [4.304, 3.73, 8.966], [10.743, 4.96, 3.216], [2.596, 4.27, 2.926], [1.094, 8.228, 5.19], [6.083, 3.492, 6.922], [8.028, 3.109, 3.59], [10.098, 2.953, 1.743], [5.559, 3.248, 4.107], [8.63, 9.585, 3.417], [3.496, 9.958, 7.985], [9.139, 6.397, 7.598], [5.638, 1.68, 0.75], [4.329, 7.731, 0.652], [10.564, 6.941, 10.093], [3.081, 7.294, 8.332], [10.153, 0.482, 2.546], [7.179, 4.783, 9.949], [6.903, 3.704, 1.396], [9.276, 8.031, 5.709], [2.32, 2.784, 4.801], [1.941, 1.738, 1.801], [7.687, 10.293, 9.76], [4.472, 1.35, 2.959], [0.458, 10.803, 9.34], [5.623, 5.442, 5.239], [3.616, 8.667, 3.394], [3.567, 4.496, 6.706], [1.909, 8.689, 10.465], [3.932, 3.342, 0.647], [5.009, 10.282, 5.144], [1.163, 4.197, 0.916], [9.736, 1.683, 10.513], [9.483, 9.268, 7.762], [1.213, 2.844, 9.742], [6.102, 0.234, 7.491], [10.687, 2.236, 4.4], [3.133, 0.766, 10.212], [7.294, 0.778, 2.929], [0.495, 5.798, 5.64], [6.994, 8.351, 6.72], [0.826, 8.05, 7.694], [8.151, 5.528, 4.389], [2.585, 1.667, 7.524], [4.614, 5.837, 2.709], [2.862, 6.132, 4.694], [1.302, 5.475, 8.042], [6.597, 2.378, 9.288], [5.109, 5.468, 0.123], [7.954, 6.386, 2.055], [2.279, 0.159, 4.554], [10.194, 10.823, 5.355], [3.622, 10.466, 1.654], [1.018, 9.423, 2.234], [9.729, 9.786, 0.302], [1.975, 6.799, 2.056], [9.452, 4.923, 0.439]], "Si": [[8.481, 7.953, 7.336], [7.025, 8.846, 9.859], [4.964, 4.474, 7.632]], "Ta": [[6.261, 2.208, 2.561], [3.819, 10.58, 3.769], [10.841, 9.281, 6.322], [5.874, 3.548, 10.598], [2.246, 0.152, 8.613], [7.195, 4.077, 5.195], [1.302, 7.236, 9.46], [7.187, 1.681, 7.547], [3.558, 1.39, 0.991], [10.134, 9.656, 2.114], [10.667, 3.437, 10.847], [9.553, 0.052, 9.674]]}}, "structure_relaxed_by_dft": {"cubic_cell_side_angstrom": 10.863, "positions_angstrom": {"Hf": [[2.706, 8.584, 1.388], [4.46, 6.9, 9.565], [8.854, 4.569, 2.401], [8.238, 7.608, 3.871], [6.07, 6.557, 1.526], [3.052, 5.165, 1.183], [2.148, 3.557, 8.215], [0.864, 3.06, 2.844], [10.231, 4.709, 6.944], [8.748, 5.884, 9.624], [2.175, 6.764, 6.488], [3.695, 4.151, 4.51], [5.221, 9.333, 6.952], [0.823, 6.58, 3.693], [4.658, 7.094, 4.343], [8.882, 0.934, 4.055], [1.037, 1.46, 5.695]], "O": [[4.047, 7.847, 6.075], [5.487, 8.649, 9.033], [8.441, 3.827, 6.544], [6.857, 7.916, 0.281], [1.084, 10.608, 6.912], [7.872, 7.714, 8.914], [2.535, 5.93, 10.233], [7.515, 1.719, 5.535], [10.11, 7.644, 2.995], [6.26, 7.728, 3.314], [5.427, 5.88, 8.103], [9.881, 4.269, 9.003], [8.828, 1.023, 7.987], [0.565, 3.059, 6.936], [4.266, 3.712, 8.889], [10.676, 4.909, 3.195], [2.545, 4.211, 2.894], [1.122, 8.16, 5.125], [5.926, 3.425, 6.815], [7.93, 3.097, 3.554], [9.964, 2.909, 1.737], [5.503, 3.207, 4.123], [8.559, 9.561, 3.437], [3.47, 9.866, 7.877], [9.067, 6.341, 7.532], [5.647, 1.739, 0.7], [4.334, 7.585, 0.721], [10.462, 6.949, 10.075], [3.066, 7.194, 8.248], [10.094, 0.498, 2.493], [7.1, 4.851, 9.975], [6.735, 3.863, 1.461], [9.254, 7.969, 5.676], [2.259, 2.774, 4.771], [1.888, 1.66, 1.757], [7.594, 10.215, 9.744], [4.415, 1.404, 2.92], [0.482, 10.694, 9.298], [5.579, 5.41, 5.222], [3.559, 8.603, 3.382], [3.471, 4.572, 6.66], [2.006, 8.628, 10.333], [3.851, 3.297, 0.617], [5.03, 10.218, 5.074], [1.129, 4.147, 0.9], [9.619, 1.637, 10.43], [9.418, 9.228, 7.722], [1.191, 2.743, 9.667], [6.086, 0.255, 7.451], [10.539, 2.237, 4.377], [3.195, 0.736, 10.113], [7.239, 0.778, 2.8], [0.491, 5.718, 5.601], [6.955, 8.279, 6.586], [0.833, 7.985, 7.62], [8.139, 5.492, 4.446], [2.61, 1.684, 7.451], [4.578, 5.689, 2.712], [2.823, 6.095, 4.609], [1.21, 5.428, 8.014], [6.625, 2.465, 9.172], [4.973, 5.381, 0.087], [7.993, 6.385, 2.105], [2.26, 0.175, 4.526], [10.153, 10.741, 5.286], [3.704, 10.363, 1.636], [1.066, 9.394, 2.201], [9.654, 9.636, 0.289], [1.95, 6.757, 2.016], [9.368, 4.893, 0.454]], "Si": [[8.428, 7.903, 7.261], [6.95, 8.759, 9.789], [4.9, 4.48, 7.545]], "Ta": [[6.216, 2.239, 2.54], [3.799, 10.512, 3.732], [10.787, 9.2, 6.259], [5.787, 3.536, 10.492], [2.249, 0.166, 8.541], [7.106, 4.04, 5.173], [1.279, 7.178, 9.375], [7.178, 1.712, 7.449], [3.533, 1.383, 0.979], [10.086, 9.571, 2.096], [10.537, 3.378, 10.738], [9.474, 0.002, 9.57]]}}, "run_times": ["melt and quench on the learned potential PET-MAD-S 1.6 (with VASP's single points, to correct its pressure), 6 runs (99 to 102 atoms): 6,187 to 8,347 s each on 4 vCPUs (AMD EPYC).", "r²SCAN+rVV10 relaxation in VASP, 6 runs (99 to 102 atoms): 385 to 1,902 s each on 16 vCPUs (AMD EPYC, Intel Xeon).", "r²SCAN response to a field in VASP, 4 runs (99 to 102 atoms): 1,108 to 2,373 s each on 16 vCPUs (AMD EPYC, Intel Xeon).", "r²SCAN+rVV10 force constants in VASP, 4 runs (99 to 102 atoms): 701 to 1,036 s each on 16 vCPUs (AMD EPYC, Intel Xeon).", "r²SCAN+rVV10 elastic constants in VASP, 5 runs (99 to 102 atoms): 807 to 1,515 s each on 16 vCPUs (AMD EPYC, Intel Xeon).", "HSE06 levels in VASP, 4 runs (99 to 102 atoms): 252 to 346 s each on 16 vCPUs (AMD EPYC, Intel Xeon).", "r²SCAN optical spectrum in VASP, 4 runs (99 to 102 atoms): 746 to 1,171 s each on 16 vCPUs (AMD EPYC).", "r²SCAN+rVV10 elastic constants in VASP, with no result: 1,019 s on 16 vCPUs (AMD EPYC)."]}